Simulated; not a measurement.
{"material": "amorphous SiO₂/largely crystalline HfO₂ with an oxide layer of In, at 10.9×10¹⁴ cations/cm²", "family": "thinner and thicker dipole layers between amorphous silica and largely crystalline hafnia", "design": {"dopant": "In", "codopant": null, "share": 50, "cations": 12}, "added_cations_1e14_per_cm2": {"In": 10.88}, "method": "Learned potentials made this structure. NEP89 quenched the two films, and PET-MAD relaxed them, and then, with every mass set to 25 u, melted the middle of the stack at 5000 K, held it at 3200 K for 4.5 ps, cooled it to 1400 K in 9 ps and then to 100 K, and relaxed it. r²SCAN at 500 eV (PAW, Γ point, dipole correction) then relaxed it for up to 12 steps, towards 0.12 eV/Å. Atoms tagged 0 stayed where the potentials put them, and those tagged 2 moved as one body. The undoped stacks' and crystalline oxides' values were calculated beforehand in the DFT code, with the same PAW files. A threshold shift is the vacuum step of a blank, which is the same stack with a layer of HfO₂, less this stack's. The blank's layer has as many cations as this one. What HSE06 adds to the blank is taken from a blank with eight. No cell was tested for whether bonds still join the silica to the hafnia.", "check_against_measurements": "At this dose the method failed its check. With La, Al and Y, mean shifts from the blank were 0.37 V off, where predicting no shift gives 0.29, though the three came out in the measured order. From the stack with no layer, which wasn't the check's zero, they were 0.20 V off. The measured values were interpolated or scaled from other doses, and the other elements and quantities are unchecked at this one. No measured shift was compared for In.", "limits": "There is no silicon channel, gate metal or fixed charge, and the layer was put at the interface by hand. The potentials have no explicit long-range electrostatics. PET-MAD's energies favour large dipoles more than r²SCAN's do, so it probably exaggerates differences between layers. The slab's free faces can set its gap. The melt's height is fixed by an assumed volume for each oxide, which the added thickness mostly repeats.", "note": "This is one small glass. Its step scatters from glass to glass by 0.6 to 1.2 V, depending on the layer, so only the mean of many is a prediction. A state's shares are as the DFT code divides it among the atoms, and another division would give other shares.", "zero_of_the_shifts": "The blank only adds HfO₂ to HfO₂, which should shift nothing, yet its vacuum step lies 0.41 ± 0.05 V from that of the stack with no layer, for an unknown cause. So the zero of these shifts is unsure by about that much, and those from the blank were mostly more negative than the measured ones. This layer's mean shift is negative from the blank and positive from the stack with no layer, so the calculation doesn't show which way it moves a threshold.", "threshold_shift_of_all_cells_V": {"mean": -0.212, "standard_error": 0.07, "cells": 126, "mean_from_the_stack_with_no_layer": 0.197}, "r2SCAN": {"vacuum_step_hafnia_less_silica_eV": -0.719, "slab_gap_eV": 2.395, "highest_filled_state_shares": {"Si": 0.0, "O": 0.95, "Hf": 0.01, "In": 0.04}, "lowest_empty_state_shares": {"Si": 0.03, "O": 0.53, "Hf": 0.03, "In": 0.41}, "threshold_shift_V": -1.006, "largest_force_left_eV_per_angstrom": 0.081, "dopants": {"In": {"effective_coordination_number": 5.05, "oxygen_bond_angstrom": 2.153, "share_of_its_oxygens_on_Si": 0.31, "share_of_its_oxygens_on_Hf": 0.64}}, "Si_O_Si_bridges": 42, "oxygens_on_one_Si": 12, "O_O_bonds": 0}, "structure_from_the_learned_potentials": {"cell_angstrom": [10.5, 10.5, 30.0], "elements": "Si Si O O O O Si Si O Si Si Si O O Si O O O O O Si Si Si O Si Si O O Si Si O Si O O O O O Si Si O O O O O O O O O O O Si O Si O O O Si O O O Si O O O O O O O O Si Si O O O O O O O O Hf Hf O Hf Hf O O Hf O O Hf Hf O O O Hf O O O O O O O Hf O O Hf Hf Hf Hf O O Hf Hf O O O Hf Hf O O O O O O Hf O O Hf Hf O O O O Hf O O Hf O O O Hf O Hf O O In O In In O O O O O In O In O In O In In O O O O O In In O In In O O", "tags": "010100010111011111010101011000001110111100011011101101011010000110011010122222112222222112211212121211111112222112212221112122121212211111221111111111111111111111111111111111", "positions_angstrom": [[0.085, 1.847, 6.232], [1.115, 8.278, 9.298], [5.733, 1.923, 8.895], [2.779, 1.113, 11.385], [9.48, 2.924, 5.601], [9.494, 8.159, 6.172], [8.336, 3.964, 6.228], [0.575, 4.832, 13.492], [6.788, 7.422, 5.942], [3.043, 2.741, 11.18], [6.858, 1.392, 9.892], [1.362, 0.164, 11.473], [6.843, 3.628, 5.653], [4.331, 6.139, 11.791], [4.721, 7.67, 11.244], [5.207, 0.989, 13.136], [6.218, 8.18, 11.733], [10.401, 3.473, 12.812], [8.656, 5.58, 6.124], [8.977, 8.246, 12.934], [0.212, 9.227, 6.523], [0.142, 2.884, 11.313], [4.4, 2.756, 8.5], [0.175, 4.757, 15.06], [8.275, 7.118, 6.604], [8.808, 7.431, 9.722], [1.363, 9.422, 10.445], [4.267, 8.167, 5.161], [3.259, 9.254, 5.911], [3.869, 7.798, 8.279], [1.657, 8.867, 5.8], [5.261, 3.991, 5.914], [4.494, 9.12, 17.322], [8.384, 6.421, 10.951], [10.351, 6.071, 12.762], [4.216, 2.88, 5.289], [3.612, 8.667, 11.762], [3.597, 9.802, 16.164], [8.851, 6.69, 12.511], [3.74, 3.227, 9.833], [1.594, 2.156, 5.683], [10.28, 0.24, 6.036], [2.362, 7.375, 8.707], [4.777, 7.725, 9.615], [7.596, 10.43, 12.518], [8.092, 7.309, 8.224], [8.32, 1.522, 9.205], [0.15, 1.244, 11.272], [6.839, 2.175, 11.344], [3.715, 9.208, 7.482], [6.716, 1.31, 12.746], [8.444, 8.89, 10.326], [5.203, 6.975, 5.84], [7.397, 2.266, 13.913], [8.313, 3.641, 7.808], [3.982, 0.871, 16.127], [7.226, 9.39, 11.28], [0.012, 2.103, 7.834], [10.428, 7.243, 9.67], [4.516, 6.73, 7.28], [3.172, 1.799, 5.96], [5.078, 5.465, 5.214], [3.427, 1.845, 7.571], [1.616, 3.433, 11.011], [9.754, 3.459, 10.091], [3.462, 0.288, 5.404], [4.916, 3.97, 7.527], [2.003, 9.691, 16.664], [6.422, 10.369, 10.241], [9.313, 2.744, 8.702], [3.741, 5.046, 12.841], [0.502, 9.185, 8.142], [5.54, 3.373, 16.085], [4.28, 4.313, 23.026], [1.804, 2.558, 24.784], [4.613, 6.063, 24.838], [9.862, 2.556, 24.839], [1.804, 6.06, 24.785], [0.312, 6.208, 20.834], [6.752, 7.774, 20.732], [3.17, 9.56, 23.311], [7.053, 9.562, 24.783], [5.758, 7.809, 24.413], [0.506, 4.305, 24.414], [4.28, 0.811, 23.027], [1.752, 7.811, 22.825], [0.505, 7.807, 24.412], [0.341, 9.576, 20.995], [5.556, 2.526, 21.093], [0.508, 0.806, 24.414], [8.421, 9.559, 23.311], [8.176, 0.699, 19.357], [8.135, 7.894, 19.152], [9.532, 0.808, 23.026], [1.485, 0.799, 20.652], [7.003, 7.806, 22.826], [2.177, 5.878, 16.724], [1.804, 9.558, 24.784], [0.121, 0.614, 18.868], [7.054, 6.062, 24.785], [8.11, 4.24, 15.738], [2.8, 7.64, 19.014], [4.096, 2.558, 19.639], [4.899, 5.693, 17.413], [5.582, 5.965, 20.825], [1.587, 7.806, 20.685], [9.44, 6.162, 19.384], [3.169, 6.062, 23.311], [5.755, 0.809, 24.413], [4.612, 9.559, 24.838], [7.05, 2.558, 24.783], [6.698, 0.82, 20.731], [9.397, 9.557, 19.611], [9.863, 6.057, 24.836], [1.753, 4.31, 22.828], [0.106, 4.337, 19.07], [8.419, 2.556, 23.312], [8.42, 6.057, 23.311], [4.61, 2.563, 24.839], [7.178, 10.036, 16.631], [2.711, 1.051, 18.99], [8.153, 9.475, 21.226], [9.53, 4.305, 23.027], [5.5, 7.713, 19.108], [3.17, 2.562, 23.311], [7.002, 0.809, 22.827], [8.131, 2.661, 21.014], [5.755, 4.311, 24.414], [0.771, 4.446, 17.09], [7.0, 4.311, 22.828], [2.911, 6.165, 21.146], [1.753, 0.812, 22.826], [9.531, 7.808, 23.024], [4.154, 6.038, 19.327], [0.202, 8.016, 18.971], [5.678, 9.578, 20.855], [6.784, 4.278, 20.727], [2.972, 4.272, 19.191], [4.281, 7.811, 23.024], [9.862, 9.557, 24.838], [9.358, 2.424, 19.212], [10.348, 7.921, 15.501], [6.714, 4.535, 17.375], [2.87, 9.576, 21.061], [8.127, 6.067, 21.131], [3.745, 4.534, 16.109], [4.677, 5.086, 14.185], [5.925, 1.162, 16.941], [6.476, 8.244, 17.279], [7.88, 5.895, 13.584], [2.856, 2.441, 21.211], [2.235, 3.116, 16.535], [5.342, 0.968, 19.022], [9.998, 6.069, 17.379], [1.452, 4.324, 20.742], [10.193, 0.705, 15.334], [9.012, 6.265, 15.499], [1.416, 10.138, 13.005], [10.177, 9.477, 14.164], [10.222, 2.629, 17.246], [1.229, 7.713, 17.112], [3.747, 10.11, 13.128], [8.036, 4.583, 19.021], [3.777, 8.999, 14.801], [7.551, 2.439, 17.484], [0.269, 2.411, 20.7], [5.551, 3.966, 19.068], [4.145, 9.524, 19.357], [1.353, 1.18, 17.051], [2.184, 5.12, 13.334], [6.628, 4.23, 14.248], [8.763, 2.142, 15.732], [3.89, 3.49, 12.332], [7.248, 6.465, 16.632]]}, "structure_after_r2SCAN": {"cell_angstrom": [10.5, 10.5, 30.0], "elements": "Si Si O O O O Si Si O Si Si Si O O Si O O O O O Si Si Si O Si Si O O Si Si O Si O O O O O Si Si O O O O O O O O O O O Si O Si O O O Si O O O Si O O O O O O O O Si Si O O O O O O O O Hf Hf O Hf Hf O O Hf O O Hf Hf O O O Hf O O O O O O O Hf O O Hf Hf Hf Hf O O Hf Hf O O O Hf Hf O O O O O O Hf O O Hf Hf O O O O Hf O O Hf O O O Hf O Hf O O In O In In O O O O O In O In O In O In In O O O O O In In O In In O O", "tags": "010100010111011111010101011000001110111100011011101101011010000110011010122222112222222112211212121211111112222112212221112122121212211111221111111111111111111111111111111111", "positions_angstrom": [[0.085, 1.847, 6.232], [1.122, 8.28, 9.296], [5.733, 1.923, 8.895], [2.805, 1.131, 11.356], [9.48, 2.924, 5.601], [9.494, 8.159, 6.172], [8.336, 3.964, 6.228], [0.571, 4.838, 13.412], [6.788, 7.422, 5.942], [3.065, 2.757, 11.167], [6.854, 1.379, 9.884], [1.397, 0.18, 11.436], [6.843, 3.628, 5.653], [4.333, 6.136, 11.768], [4.73, 7.664, 11.231], [5.203, 0.911, 13.155], [6.233, 8.155, 11.706], [10.427, 3.441, 12.784], [8.656, 5.58, 6.124], [8.964, 8.169, 12.931], [0.212, 9.227, 6.523], [0.168, 2.883, 11.278], [4.4, 2.756, 8.5], [0.146, 4.812, 14.968], [8.275, 7.118, 6.604], [8.816, 7.43, 9.706], [1.403, 9.431, 10.421], [4.267, 8.167, 5.161], [3.259, 9.254, 5.911], [3.869, 7.798, 8.279], [1.657, 8.867, 5.8], [5.261, 3.991, 5.914], [4.43, 9.049, 17.27], [8.348, 6.4, 10.888], [10.351, 6.022, 12.599], [4.216, 2.88, 5.289], [3.635, 8.67, 11.753], [3.496, 9.697, 16.131], [8.838, 6.633, 12.443], [3.762, 3.262, 9.83], [1.594, 2.156, 5.683], [10.28, 0.24, 6.036], [2.362, 7.375, 8.707], [4.783, 7.731, 9.604], [7.601, 10.394, 12.488], [8.092, 7.309, 8.224], [8.324, 1.528, 9.22], [0.183, 1.249, 11.211], [6.796, 2.133, 11.344], [3.715, 9.208, 7.482], [6.698, 1.253, 12.736], [8.471, 8.887, 10.324], [5.203, 6.975, 5.84], [7.386, 2.213, 13.882], [8.313, 3.641, 7.808], [3.85, 0.778, 16.047], [7.227, 9.368, 11.248], [0.012, 2.103, 7.834], [10.436, 7.247, 9.67], [4.516, 6.73, 7.28], [3.172, 1.799, 5.96], [5.078, 5.465, 5.214], [3.427, 1.845, 7.571], [1.638, 3.446, 10.982], [9.771, 3.477, 10.073], [3.462, 0.288, 5.404], [4.916, 3.97, 7.527], [1.923, 9.608, 16.662], [6.433, 10.344, 10.202], [9.313, 2.744, 8.702], [3.746, 5.055, 12.829], [0.502, 9.185, 8.142], [5.493, 3.295, 16.006], [4.243, 4.236, 22.968], [1.767, 2.48, 24.726], [4.576, 5.986, 24.78], [9.825, 2.478, 24.78], [1.767, 5.983, 24.727], [0.288, 6.136, 20.782], [6.735, 7.703, 20.67], [3.133, 9.482, 23.253], [7.016, 9.484, 24.724], [5.721, 7.732, 24.354], [0.469, 4.228, 24.356], [4.243, 0.734, 22.969], [1.715, 7.733, 22.767], [0.468, 7.729, 24.354], [0.303, 9.514, 20.945], [5.527, 2.432, 21.069], [0.471, 0.729, 24.356], [8.384, 9.481, 23.253], [8.154, 0.63, 19.296], [8.107, 7.823, 19.081], [9.495, 0.73, 22.968], [1.456, 0.732, 20.604], [6.966, 7.729, 22.767], [2.141, 5.799, 16.748], [1.767, 9.481, 24.726], [0.105, 0.546, 18.806], [7.017, 5.984, 24.727], [8.104, 4.176, 15.686], [2.766, 7.593, 18.972], [4.095, 2.475, 19.601], [4.888, 5.585, 17.411], [5.565, 5.87, 20.72], [1.544, 7.745, 20.643], [9.413, 6.083, 19.338], [3.132, 5.985, 23.253], [5.718, 0.732, 24.355], [4.575, 9.482, 24.78], [7.013, 2.481, 24.725], [6.677, 0.733, 20.679], [9.377, 9.487, 19.55], [9.826, 5.979, 24.778], [1.716, 4.232, 22.77], [0.121, 4.29, 18.992], [8.382, 2.479, 23.254], [8.383, 5.98, 23.253], [4.573, 2.485, 24.781], [7.032, 9.963, 16.454], [2.684, 1.003, 18.927], [8.125, 9.397, 21.156], [9.493, 4.228, 22.969], [5.47, 7.676, 19.054], [3.133, 2.484, 23.253], [6.965, 0.731, 22.769], [8.108, 2.58, 20.95], [5.718, 4.233, 24.356], [0.676, 4.394, 16.99], [6.963, 4.233, 22.77], [2.884, 6.115, 21.091], [1.716, 0.734, 22.768], [9.494, 7.731, 22.966], [4.102, 6.014, 19.282], [0.174, 7.937, 18.929], [5.649, 9.501, 20.824], [6.767, 4.184, 20.662], [3.023, 4.202, 19.195], [4.244, 7.734, 22.966], [9.825, 9.479, 24.78], [9.332, 2.352, 19.159], [10.327, 7.873, 15.441], [6.706, 4.431, 17.323], [2.836, 9.516, 21.003], [8.101, 5.986, 21.058], [3.712, 4.482, 16.087], [4.675, 5.096, 14.173], [5.832, 1.102, 16.849], [6.409, 8.17, 17.195], [7.882, 5.809, 13.5], [2.827, 2.348, 21.159], [2.179, 3.083, 16.474], [5.318, 0.865, 18.957], [9.919, 6.02, 17.31], [1.444, 4.256, 20.68], [10.179, 0.647, 15.254], [8.948, 6.254, 15.425], [1.424, 10.149, 12.968], [10.181, 9.428, 14.108], [10.182, 2.558, 17.181], [1.172, 7.634, 17.067], [3.706, 10.07, 13.172], [8.048, 4.481, 18.949], [3.656, 8.869, 14.779], [7.495, 2.331, 17.383], [0.241, 2.352, 20.628], [5.613, 3.763, 18.983], [4.124, 9.471, 19.314], [1.368, 1.138, 17.024], [2.181, 5.126, 13.29], [6.61, 4.177, 14.213], [8.725, 2.045, 15.675], [3.905, 3.493, 12.33], [7.17, 6.393, 16.528]]}, "run_times": ["melt and quench of 2 cells with the learned potential PET-MAD, 64 runs (174 atoms): 3,226 to 5,689 s each on 4 vCPUs (AMD EPYC, Intel Xeon).", "r²SCAN relaxation, 127 runs (174 atoms): 132 to 1,174 s each on 16 vCPUs (AMD EPYC, Intel Xeon).", "HSE06 single point, 4 runs (174 atoms): 539 to 1,012 s each on 16 vCPUs (AMD EPYC, Intel Xeon)."]}